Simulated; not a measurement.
{"formula": "Pb3WO6", "space_group": "P2_1/c", "property": "orbital make-up of the electronic states", "method": {"name": "r²SCAN+rVV10, with Löwdin's projections of the states", "program": "our DFT code", "known_error": "In our tests on 61 crystals, our DFT code and VASP agreed within 0.05 eV on a centre and 1 point on a share nine times in ten, but another choice of orbitals often changes a share by 10 to 60% of itself, and typically moves a centre by 0.1 eV, or by 0.3 for an early metal's d and 0.7 for a metal's p."}, "notes": ["Our DFT code projects the states on free atoms' orbitals, made orthogonal by Löwdin's method, and our own script averages over energy, so counts and shares are approximate.", "A shell's centre is the mean energy of the middle 80% of its filled states, over all its element's atoms, and its marks are the means around their 10% and 90% points. Its count includes its share of the bonds, so a formally empty shell has one too.", "What a shell has below the lowest energy that is counted, as in the 2s bands of N, O and F, is left out, so its count can be short.", "Energies are from the valence-band top, and states are counted down to −12 eV, or −17 for Pb 6s. A shell may have gaps between its marks, so its centre is a mean and needn't be a level. Weight in a distant band can pull a mark far out, and the centre too.", "The shares of the highest filled and the lowest empty state are means over any states that are degenerate with them. Those within 0.3 eV can differ, since a flatter band nearby can outweigh that state.", "The rest of the states lies in shells that aren't named, such as most elements' outer s, or in no orbital, as between the atoms. Most metals' empty p shells aren't projected on, so their neighbours' counts and shares take in part of that weight.", "These states are calculated without spin–orbit coupling, which would split Pb 6p and W 5d.", "The remaining notes are on the crystal's structure and ground state.", "A real form can lie above another if it is made at high pressure or temperature. DFT can also misrank two forms, as r²SCAN puts rutile above anatase, and hcp Co above bcc.", "The gap in r²SCAN+rVV10 is typically 20 to 30% too narrow, by our tests.", "With spin–orbit coupling a gap in r²SCAN+rVV10 is usually too narrow, so it needn't be nearer the real one than the gap without."], "caution": "The crystal's structure or ground state is in some doubt; see the notes after the results.", "values": {"filled_shells": {"Pb 6s": {"electrons_per_atom": 1.8, "centre_eV": -5.83, "lower_mark_eV": -7.8, "upper_mark_eV": -0.7}, "Pb 6p": {"electrons_per_atom": 1.0, "centre_eV": -2.97, "lower_mark_eV": -5.5, "upper_mark_eV": -0.8}, "W 5d": {"electrons_per_atom": 3.1, "centre_eV": -4.6, "lower_mark_eV": -6.3, "upper_mark_eV": -2.6}, "O 2p": {"electrons_per_atom": 4.9, "centre_eV": -2.83, "lower_mark_eV": -5.8, "upper_mark_eV": -0.9}}, "shares_within_0.3_eV_of_the_valence_band_top_percent": {"O 2p": 65, "Pb 6s": 23, "Pb 6p": 9, "W 5d": 1, "the rest": 2}, "shares_within_0.3_eV_of_the_conduction_band_bottom_percent": {"Pb 6p": 64, "W 5d": 11, "O 2p": 10, "Pb 6s": 5, "the rest": 10}, "shares_of_the_highest_filled_state_percent": {"O 2p": 69, "Pb 6s": 22, "Pb 6p": 7, "the rest": 2}, "shares_of_the_lowest_empty_state_percent": {"Pb 6p": 63, "W 5d": 12, "O 2p": 10, "Pb 6s": 7, "the rest": 8}}, "structure": {"cell": {"a": 7.912, "b": 8.583, "c": 10.009, "beta": 93.29}, "sites": [["Pb", "4e", -0.0054, 0.2007, 0.502], ["Pb", "4e", 0.2278, 0.5045, 0.7374], ["Pb", "4e", 0.2874, -0.0345, 0.7867], ["W", "4e", 0.4907, 0.6932, 0.0107], ["O", "4e", 0.0434, -0.0042, 0.6412], ["O", "4e", 0.2629, 0.6745, 0.9069], ["O", "4e", 0.3052, 0.1889, 0.3879], ["O", "4e", 0.3571, 0.7533, 0.1483], ["O", "4e", 0.448, 0.0328, 0.6124], ["O", "4e", 0.5433, 0.6366, 0.4211]], "relaxed_in": "r²SCAN+rVV10", "starting_structure": "a calculated one from the Materials Project"}, "ground_state": {"method": "r²SCAN+rVV10", "program": "our DFT code", "energy_above_hull_meV_per_atom": 45, "magnetic_order": "none"}, "notes_on_the_results": {"notes": ["The remaining notes are on the crystal's structure and ground state.", "The crystal's relaxation moved far from the starting structure.", "The crystal's strongest bonds, judged by their lengths, formed chains before its relaxation, and now form a three-dimensional network.", "The crystal lies 45 meV per atom above another structure of this formula, one built by analogy with a form of Pb₃UO₆, in space group Pna2_1.", "The ground state's band edges weren't searched for again with spin–orbit coupling, so its gap with that may be too wide."]}, "run_times": {"this_property": ["Our DFT code, r²SCAN+rVV10 single point with density of states (40 atoms, 36 k-points, 294-point k-mesh for the density of states): 2.1 min on 16 vCPUs (AMD EPYC)."]}}